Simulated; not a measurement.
{"formula": "Ca4AmN5", "space_group": "I4/m", "property": "band gap", "method": {"name": "HSE06, without phonons or spin–orbit coupling", "program": "Our DFT code, with its own PAW data", "known_error": "We have no test on such magnets, and in our tests on four magnetic dioxides of actinides HSE06 missed the measured gap by 0.3 eV on average."}, "notes": ["With americium this gap may depend on the code: in our one test, of its diiodide, VASP's was 0.4 eV narrower than our DFT code's.", "HSE06 with spin–orbit coupling isn't set up here for magnets.", "Spin–orbit coupling, which is left out, splits a partly filled f shell, and may change this gap markedly.", "The remaining notes are on the crystal's structure and ground state.", "Nearly all the compounds of Am from which the hull is built are copies of like elements' compounds, so a missing competing phase is likelier than usual.", "A partly filled 5f shell has several states in r²SCAN, and a calculation can end in one that is up to 0.1 eV per atom above the lowest, with another gap and another ranking of the magnetic orders. In our tests, r²SCAN's volumes for metals with moments on americium ran from 4 to 15% too large. In our tests against measurement, r²SCAN bound trivalent americium too weakly, by about 0.8 eV for each Am atom, and tetravalent by 0.4. So it can make americium divalent where it really isn't.", "The ground state's moments on americium are the spins alone, without the orbital moments that spin–orbit coupling brings. In trivalent americium, the usual kind, the orbital moment cancels the spin, so americium may really have no moment.", "DFT can miss strong correlation in the 5f bands of americium, so the real states at the Fermi level may be quite different.", "r²SCAN can give a metal moments that are too large, or that the real one lacks, and can choose the wrong order."], "values": {"band_gap_eV": 0.46, "gap_type": null, "least_direct_gap_eV": null, "band_gap_with_spin_orbit_eV": null}, "structure": {"cell": {"a": 7.709, "c": 4.897}, "sites": [["Ca", "8h", 0.2032, 0.3988, 0], ["Am", "2a", 0, 0, 0], ["N", "2b", 0, 0, 0.5], ["N", "8h", 0.0807, 0.7412, 0]], "relaxed_in": "r²SCAN", "starting_structure": "a guess, made by putting other elements into another crystal's structure, with its cell estimated from like compounds, by learned potentials and a fit to DFT's volumes"}, "ground_state": {"method": "r²SCAN", "program": "our DFT code", "energy_above_hull_meV_per_atom": 32, "band_gap_eV": 0.0, "band_gap_with_spin_orbit_eV": 0.0, "magnetic_order": "ferromagnetic"}, "notes_on_the_results": {"notes": ["By itself the majority spin has a gap of 0.46 eV, and the minority spin one of 3.69.", "The band edges were sought over the whole zone, but the least direct gap wasn't.", "HSE06's state is the lowest that our DFT code found in a search among other orbitals, spin states and valences, in the ground state's cell and magnetic order.", "It lies 10 meV per atom below the state that HSE06 reaches without a search, which has no gap.", "Its electrons have less symmetry than the structure, which wasn't relaxed in that state.", "A distortion would probably widen the gap.", "The search can miss a lower state, and doesn't try orders of the charges or orbitals that need a larger cell.", "The gap is from a k-mesh of 216 points, and changes by under 1% on one of 512."]}, "run_times": {"this_property": ["Our DFT code, HSE06 single point (10 atoms, 6×6×6 k-mesh, spin-polarised): 49 s on 16 vCPUs (Intel Xeon).", "Our DFT code, HSE06 search for a lower state of the electrons (10 atoms, 6×6×6 k-mesh, spin-polarised): 11 min on 16 vCPUs (Intel Xeon).", "Our DFT code, HSE06 single point with a search for the band edges (10 atoms, 6×6×6 k-mesh, spin-polarised): 73 s on 16 vCPUs (Intel Xeon).", "Our DFT code, HSE06 single point with a search for the band edges, on a denser k-mesh (10 atoms, 8×8×8 k-mesh, spin-polarised): 1.9 min on 16 vCPUs (Intel Xeon).", "Together these used 4.0 vCPU-hours."]}}